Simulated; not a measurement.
{"formula": "Sr2ZnAs2", "space_group": "P-6m2", "property": "optical response and colour of a metal", "method": {"name": "r²SCAN+rVV10", "program": "dft", "known_error": "In our tests on 21 metals, its reflectance near 633 nm missed the measured one by 4 percentage points in the median, but by 19 to 28 in copper, TiN and AuAl₂, and in an earlier test by 38 in VN."}, "notes": ["The spectrum is that of independent particles, without local fields or spin–orbit coupling. The free electrons' damping isn't calculated, but taken as 0.1 eV. The transitions between bands are smeared by 0.1 eV, and their lifetimes, which would smooth peaks and dips, are left out.", "A reflectance is a flat surface's at normal incidence, and the colour is that of its mirror reflection in daylight. They and ε are means over polarisations. The film is free-standing and has that mean ε, and the sunlight is AM1.5G. The sphere is far smaller than the wavelength, and a value for a range is a mean over photon energy."], "caution": "Some of these results are doubtful; see the notes after them.", "structure": {"cell": {"a": 4.323, "c": 8.402}, "sites": [["Sr", "2g", 0, 0, 0.2936], ["Zn", "1c", "1/3", "2/3", 0], ["As", "1d", "1/3", "2/3", 0.5], ["As", "1e", "2/3", "1/3", 0]], "relaxed_in": "r²SCAN+rVV10", "starting_structure": "a calculated one from the Materials Project"}, "values": {"unscreened_plasma_energy_of_free_electrons_eV": null, "polarisation_of_plasmon_and_onset": "none, as they are those of the mean ε", "lowest_plasmon_eV": null, "interband_onset_eV": null, "reflectance_percent": {"450 nm": 36, "550 nm": 34, "633 nm": 35, "650 nm": 35}, "permittivity_at_633_nm": {"ε1": 9.1, "ε2": 6.9}, "interband_ε2": {"0.5 eV": 10, "0.75 eV": 6.8, "1 eV": 3.2, "1.25 eV": 5.2, "1.5 eV": 5.3, "2 eV": 6.8, "3 eV": 8.2, "5 eV": 5.6}, "colour_CIELAB": {"L*": 65, "a*": 2, "b*": -2, "C*": 3}, "sunlight_absorbed_by_an_opaque_piece_percent": 67, "daylight_through_a_10_nm_film_percent": 48, "width_of_hyperbolic_range_eV": 0.0, "absorption_of_a_small_sphere_in_water_um2_per_um3": {"400 to 700 nm": 10, "700 to 1350 nm": 3.2}, "mean_interband_ε2_from_800_to_2500_nm": 5.7}, "ground_state": {"method": "r²SCAN+rVV10", "program": "dft", "energy_above_hull_meV_per_atom": 160, "magnetic_order": "none"}, "notes_on_the_results": {"notes": ["In this method it is a semimetal, whose few free carriers depend on how the Fermi level is smeared. Their plasma energy comes out about 0.9 eV (1.1 across c and 0.2 along c), which is too rough to count as a value, and the plasmon gets none either.", "Up to 8 eV, the mean ε₂ of the transitions between bands has local peaks of 15 at 3.4 eV and 7.2 at 5.5 eV. It is already over 1 at 0.3 eV, the lowest energy that is looked at, so no onset is given.", "At 633 nm, by axis, ε is 11 + 3.7i across c and 4.3 + 13i along c. Depending on the polarisation, it reflects 31% across c and 42% along c, a contrast of 11 points.", "The absorption of a small sphere of it in water has no strong, clear peak between 0.5 and 5 eV, but rises to 68 μm² per μm³ by 5 eV. The sphere's plasmon needs ε₁ near −3.5 and a small ε₂.", "From 4.04 eV to 5.59 eV, ε₁ is negative for one polarisation and positive for another, and that is the widest of several such stretches. But to count as hyperbolic it has to be larger in size than ε₂ in both, and no such range is 0.05 eV wide. Within that stretch it comes nearest at 5.48 eV, where ε is −2.3 + 5.0i across c and 6.3 + 11i along c.", "The remaining notes are on the crystal's structure and ground state.", "The crystal lies 160 meV per atom above another structure of this formula, one built by analogy with a form of Ba₂ZnAs₂, in space group Ibam.", "The ground state's bands, in r²SCAN+rVV10, touch or overlap only slightly, and that functional can close a real gap."]}, "run_times": {"this_property": ["r²SCAN+rVV10 single point with independent-particle optics (5 atoms, 500 k-points, 80 bands, k·p interpolation between the k-points): 55 s on 4 vCPUs (Intel Xeon)."]}}